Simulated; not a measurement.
{"material": "HfO2 with Ce on 12.5% of the cation sites, with the dopants clustered on neighbouring sites, stress-free", "series": ["HfO2 with 4 Ce on cation sites, in a cell of 32 formula units, stress-free: the dopants' arrangement changes", "HfO2 with 4 X on cation sites, in a cell of 32 formula units, with the dopants clustered on neighbouring sites, stress-free: the element X changes"], "method": "Plane-wave PAW DFT in our DFT code, with static nuclei, in a neutral periodic cell of 32 formula units, Hf28Ce4O64. Structures were searched with the learned potential PET-MAD, which also proposed the steps, and relaxed on r²SCAN+rVV10's forces at the k-point (¼, ¼, ¼). Values in r²SCAN, PBEsol and LDA are each relaxed again in that functional, on its own lattice, and HSE06's are single points on the r²SCAN+rVV10 structures. Energies, gaps and charges are taken on four k-points that include Γ, after a search for lower electronic states, which also tries spin in the main method, and in the others if the gap is narrow. A gap is between the last filled and the first empty level there, a defect's included. The smooth cutoff is centred at 570 eV, or 510 eV in HSE06. The cell's edges are free and its angles held, but for the monoclinic phase's own. The polar phase's long axis is a, its polar and spacer layers alternate along b, and its polar axis is c. Space groups are those of the pure oxides. Each phase was tested for a plateau by relaxing its atoms further, towards 0.001 eV/Å, and then its cell if they moved, and any fall of over 0.5 meV per formula unit was kept. Coordinations are Hoppe's effective ones, with their weighted bond lengths. The search for the tetragonal phase leans against forms in which Hf and Zr lose their eighth bond, and of two searches for a sevenfold phase, one that keeps it whole is preferred to one that half collapses. Two cells' levels are lined up by the mean electrostatic potential at their O atoms. There is no vibrational, surface or interface energy.", "known_errors": ["The checks against measurements give mean differences, for r²SCAN+rVV10 unless another method is named. Our marks were set beforehand. A value's is in brackets, and changes between compositions or stresses have to be within 50% of their size, with 80% going the right way.", "The polar phase's lattice constants, against measured ones of HfO2 with Ce, Y or Zr and of ZrO2: 0.6% off on 16 values (mark 1%). This met our marks.", "The HSE06 gap, against a film of Hf0.5Zr0.5O2: 6% too high on 1 value (mark 10%). This met our marks.", "The tetragonal phase's energy over the monoclinic's at 0 K, against the heats of that change in hot HfO2 and ZrO2: 28% too high on 2 values (mark 30%); the change is 98% off. This missed our marks.", "Whether the dopants with which one lab found a high remanent polarisation (Y, La, Sr, Ba, Nd, Sm and Er) favour polar over monoclinic HfO2, at 6.25%, more than those with a low one (Al, Ga, In, Mg, Co and Ni): 42 of 42 pairs go the right way. This met our marks. The order within either group wasn't tested.", "Which way HfO2's phases move with more Y, Sr, Ba, Mg or Ce, against experiment: 5 of 6 go the right way. This met our marks. The wrong one is Mg's.", "Other dopants weren't checked, nor the effects of vacancies or strain.", "VASP's r²SCAN+rVV10 differs by 6% on 23 energies (of 36 meV per formula unit on average).", "In undoped crystals, on 33 energies (of 47 meV per formula unit on average), the differences from the RPA are 6% for r²SCAN+rVV10, 33% for r²SCAN, 13% for PBEsol, 35% for LDA and 50% for HSE06.", "A doped cell's stress-free phases are searched twice, the second time harder. So a lower form may remain.", "Another quasi-random arrangement of the dopants changed 84 energies between phases by 24% on average, and 28 meV per formula unit at most."], "doubts": ["Some of these results are doubtful; see the notes after them."], "energy_over_the_polar_phase_meV_per_formula_unit": {"monoclinic (P2₁/c)": {"r²SCAN+rVV10": -13.5, "r²SCAN": -31.9, "PBEsol": -31.4, "LDA": -17.1, "HSE06": -43.2, "methods_agree_on_the_sign": "yes"}, "antipolar orthorhombic (Pbca)": {"r²SCAN+rVV10": -14.0, "r²SCAN": -10.0, "PBEsol": -10.7, "LDA": -12.5, "HSE06": -6.5, "methods_agree_on_the_sign": "yes"}, "tetragonal (P4₂/nmc)": {"r²SCAN+rVV10": 51.0, "r²SCAN": 47.0, "PBEsol": 44.2, "LDA": 38.5, "HSE06": 48.7, "methods_agree_on_the_sign": "yes"}, "non-polar orthorhombic (Pbcn)": {"r²SCAN+rVV10": 62.1, "r²SCAN": 22.8, "PBEsol": 61.0, "HSE06": 4.6, "methods_agree_on_the_sign": "yes among these, but there is no value in LDA"}}, "lowest_of_these": {"r²SCAN+rVV10": "antipolar or monoclinic (within 2 meV)", "r²SCAN": "monoclinic", "PBEsol": "monoclinic", "LDA": "monoclinic", "HSE06": "monoclinic"}, "changes": {"from": "HfO2 with Ce on 12.5% of the cation sites, stress-free", "the polar phase's own energy, in meV per formula unit": {"r²SCAN+rVV10": 0.5, "r²SCAN": 0.6, "PBEsol": 0.0, "LDA": -0.1, "HSE06": -0.4, "methods_agree_on_the_sign": "too close to tell"}, "the monoclinic (P2₁/c) phase's energy over the polar phase's, in meV per formula unit": {"r²SCAN+rVV10": -0.2, "r²SCAN": 0.0, "PBEsol": 0.6, "LDA": 0.8, "HSE06": 1.4, "methods_agree_on_the_sign": "too close to tell"}, "the antipolar orthorhombic (Pbca) phase's energy over the polar phase's, in meV per formula unit": {"r²SCAN+rVV10": -4.9, "r²SCAN": -4.7, "PBEsol": -4.4, "LDA": -4.8, "HSE06": -3.2, "methods_agree_on_the_sign": "yes"}, "the tetragonal (P4₂/nmc) phase's energy over the polar phase's, in meV per formula unit": {"r²SCAN+rVV10": 10.6, "r²SCAN": 4.5, "PBEsol": 9.2, "LDA": 9.2, "HSE06": 3.5, "methods_agree_on_the_sign": "yes", "note": "In the other case the tetragonal cell has lost many of its eighth bonds."}, "the non-polar orthorhombic (Pbcn) phase's energy over the polar phase's, in meV per formula unit": {"r²SCAN+rVV10": -0.9, "r²SCAN": -1.3, "PBEsol": -0.8, "HSE06": -1.3, "methods_agree_on_the_sign": "too close to tell among these, but there is no value in LDA", "note": "The other case's record lists a doubt on this."}, "the polar phase's gap, in eV": {"r²SCAN+rVV10": 0.04, "r²SCAN": 0.03, "PBEsol": 0.02, "LDA": 0.02, "HSE06": 0.01, "methods_agree_on_the_sign": "too close to tell"}, "the polar phase's last filled and first empty levels, in eV": {"HSE06": [0.01, 0.02]}}, "phases": {"polar orthorhombic (Pca2₁)": {"search": "PET-MAD relaxed 51 starts, of which 51 kept this phase, and r²SCAN+rVV10 refined 2.", "r²SCAN+rVV10": {"a_b_c_A": [5.269, 5.075, 5.105], "volume_per_cation_site_A3": 34.13, "by_element": {"Ce": {"coordination": 6.8, "bond_A": 2.265, "bader_charge_e": 2.42}, "Hf": {"coordination": 6.8, "bond_A": 2.136, "bader_charge_e": 2.73}, "O": {"coordination": 3.4, "bond_A": 2.147, "bader_charge_e": -1.35}}, "mean_anion_shifts_from_fluorite_A": {"tetragonal_along_a": 0.34, "polar_along_c": 0.267, "antipolar_along_c": 0.272}, "rms_shift_from_the_pure_phase_A": 0.1}, "r²SCAN": {"a_b_c_A": [5.286, 5.087, 5.12]}, "PBEsol": {"a_b_c_A": [5.263, 5.073, 5.102]}, "LDA": {"a_b_c_A": [5.215, 5.034, 5.06]}, "gap_eV": {"r²SCAN+rVV10": 2.34, "r²SCAN": 2.29, "PBEsol": 2.04, "LDA": 2.1, "HSE06": 3.9}}, "monoclinic (P2₁/c)": {"search": "PET-MAD relaxed 51 starts, of which 51 kept this phase, and r²SCAN+rVV10 refined 2.", "r²SCAN+rVV10": {"a_b_c_A": [5.309, 5.151, 5.228], "angles_deg": [90.0, 90.0, 98.9], "volume_per_cation_site_A3": 35.32, "by_element": {"Ce": {"coordination": 6.7, "bond_A": 2.25, "bader_charge_e": 2.41}, "Hf": {"coordination": 6.7, "bond_A": 2.132, "bader_charge_e": 2.72}, "O": {"coordination": 3.4, "bond_A": 2.144, "bader_charge_e": -1.34}}}, "r²SCAN": {"a_b_c_A": [5.363, 5.18, 5.213], "angles_deg": [90.0, 90.0, 99.1]}, "PBEsol": {"a_b_c_A": [5.324, 5.16, 5.215], "angles_deg": [90.0, 90.0, 99.3]}, "LDA": {"a_b_c_A": [5.256, 5.109, 5.185], "angles_deg": [90.0, 90.0, 99.2]}, "gap_eV": {"r²SCAN+rVV10": 2.39, "r²SCAN": 2.35, "PBEsol": 2.11, "LDA": 2.17, "HSE06": 3.95}, "last_filled_and_first_empty_levels'_shifts_from_the_polar_phase_eV": {"HSE06": [0.0, 0.05]}}, "antipolar orthorhombic (Pbca)": {"search": "PET-MAD relaxed 51 starts, of which 51 kept this phase, and r²SCAN+rVV10 refined 2.", "r²SCAN+rVV10": {"a_b_c_A": [5.257, 5.051, 5.103], "volume_per_cation_site_A3": 33.88, "by_element": {"Ce": {"coordination": 6.8, "bond_A": 2.267, "bader_charge_e": 2.42}, "Hf": {"coordination": 6.8, "bond_A": 2.139, "bader_charge_e": 2.73}, "O": {"coordination": 3.4, "bond_A": 2.149, "bader_charge_e": -1.34}}}, "r²SCAN": {"a_b_c_A": [5.267, 5.067, 5.12]}, "PBEsol": {"a_b_c_A": [5.252, 5.051, 5.101]}, "LDA": {"a_b_c_A": [5.21, 5.011, 5.057]}, "gap_eV": {"r²SCAN+rVV10": 2.44, "r²SCAN": 2.39, "PBEsol": 2.14, "LDA": 2.21, "HSE06": 4.02}, "last_filled_and_first_empty_levels'_shifts_from_the_polar_phase_eV": {"HSE06": [-0.11, 0.0]}}, "tetragonal (P4₂/nmc)": {"search": "PET-MAD relaxed 51 starts, of which 44 kept this phase, and r²SCAN+rVV10 refined 11.", "r²SCAN+rVV10": {"a_b_c_A": [5.236, 5.103, 5.103], "volume_per_cation_site_A3": 34.09, "by_element": {"Ce": {"coordination": 7.6, "bond_A": 2.302, "bader_charge_e": 2.42}, "Hf": {"coordination": 6.5, "bond_A": 2.134, "bader_charge_e": 2.73}, "O": {"coordination": 3.3, "bond_A": 2.152, "bader_charge_e": -1.35}}, "rms_shift_from_the_pure_phase_A": 0.2, "share_of_Hf_and_Zr_with_eight_bonds_of_those_that_vacancies_allow": 0.64}, "r²SCAN": {"a_b_c_A": [5.259, 5.142, 5.111]}, "PBEsol": {"a_b_c_A": [5.224, 5.099, 5.099]}, "LDA": {"a_b_c_A": [5.16, 5.056, 5.056]}, "gap_eV": {"r²SCAN+rVV10": 2.43, "r²SCAN": 2.35, "PBEsol": 2.14, "LDA": 2.23, "HSE06": 3.94}, "last_filled_and_first_empty_levels'_shifts_from_the_polar_phase_eV": {"HSE06": [-0.07, -0.03]}}, "non-polar orthorhombic (Pbcn)": {"search": "PET-MAD relaxed 51 starts, of which 51 kept this phase, and r²SCAN+rVV10 refined 2.", "r²SCAN+rVV10": {"a_b_c_A": [5.659, 4.999, 5.219], "volume_per_cation_site_A3": 36.91, "by_element": {"Ce": {"coordination": 6.0, "bond_A": 2.247, "bader_charge_e": 2.43}, "Hf": {"coordination": 5.8, "bond_A": 2.084, "bader_charge_e": 2.74}, "O": {"coordination": 2.9, "bond_A": 2.099, "bader_charge_e": -1.35}}}, "r²SCAN": {"a_b_c_A": [5.724, 4.986, 5.252]}, "PBEsol": {"a_b_c_A": [5.667, 4.994, 5.218]}, "gap_eV": {"r²SCAN+rVV10": 2.4, "r²SCAN": 2.38, "PBEsol": 2.13, "HSE06": 4.03}, "last_filled_and_first_empty_levels'_shifts_from_the_polar_phase_eV": {"HSE06": [-0.31, -0.18]}}}, "r²SCAN+rVV10_structure_of_the_polar_phase": {"cell_A": [[10.538, 0.0, 0.0], [0.0, 10.149, 0.0], [0.0, 0.0, 10.211]], "fractional_positions": {"Ce": "0.0080 0.9983 0.0042; 0.9905 0.2504 0.2582; 0.2475 0.9939 0.2637; 0.2609 0.2493 0.0040", "Hf": "0.0119 0.0048 0.5076; 0.9831 0.2428 0.7502; 0.0150 0.5149 0.9917; 0.0160 0.5113 0.5009; 0.9801 0.7354 0.2507; 0.9808 0.7396 0.7436; 0.2342 0.0087 0.7493; 0.2656 0.2444 0.5037; 0.2356 0.5153 0.2472; 0.2335 0.5110 0.7443; 0.2689 0.7367 0.9916; 0.2699 0.7385 0.5026; 0.5171 0.0091 0.9983; 0.5169 0.0096 0.5001; 0.4889 0.2459 0.2539; 0.4835 0.2398 0.7488; 0.5185 0.5089 0.9962; 0.5180 0.5084 0.5001; 0.4867 0.7383 0.2451; 0.4853 0.7428 0.7495; 0.7324 0.0095 0.2491; 0.7325 0.0091 0.7497; 0.7643 0.2443 0.9996; 0.7632 0.2414 0.5039; 0.7311 0.5100 0.2488; 0.7324 0.5068 0.7478; 0.7636 0.7388 0.9966; 0.7642 0.7422 0.4988", "O": "0.1324 0.1352 0.1303; 0.1202 0.1365 0.3896; 0.1327 0.1446 0.6277; 0.1150 0.1424 0.8682; 0.0812 0.4140 0.1592; 0.1740 0.4038 0.4193; 0.0665 0.4110 0.6755; 0.1806 0.4239 0.9173; 0.1331 0.6476 0.1184; 0.1172 0.6422 0.3711; 0.1331 0.6441 0.6195; 0.1154 0.6491 0.8665; 0.0702 0.8976 0.1928; 0.1760 0.9019 0.4534; 0.0624 0.9110 0.6881; 0.1907 0.9049 0.9256; 0.3967 0.1108 0.1275; 0.3754 0.1170 0.3841; 0.3825 0.1057 0.6256; 0.3723 0.0985 0.8716; 0.3230 0.3437 0.1964; 0.4322 0.3450 0.4359; 0.3154 0.3410 0.6803; 0.4380 0.3459 0.9212; 0.3846 0.5980 0.1208; 0.3684 0.6082 0.3730; 0.3853 0.6067 0.6222; 0.3682 0.6053 0.8692; 0.3247 0.8259 0.1664; 0.4228 0.8518 0.4141; 0.3189 0.8386 0.6784; 0.4384 0.8375 0.9274; 0.6348 0.1461 0.1260; 0.6181 0.1437 0.3768; 0.6319 0.1432 0.6260; 0.6143 0.1450 0.8753; 0.5681 0.4111 0.1754; 0.6803 0.4074 0.4245; 0.5672 0.4082 0.6764; 0.6839 0.4113 0.9271; 0.6332 0.6453 0.1241; 0.6155 0.6452 0.3749; 0.6339 0.6441 0.6246; 0.6173 0.6446 0.8736; 0.5690 0.9080 0.1776; 0.6784 0.9067 0.4273; 0.5663 0.9090 0.6760; 0.6852 0.9100 0.9271; 0.8711 0.1089 0.1287; 0.8624 0.1023 0.3829; 0.8821 0.1068 0.6281; 0.8574 0.1144 0.8708; 0.8154 0.3506 0.1734; 0.9246 0.3453 0.4451; 0.8140 0.3395 0.6829; 0.9368 0.3400 0.9308; 0.8822 0.6068 0.1216; 0.8647 0.6041 0.3731; 0.8815 0.6055 0.6216; 0.8645 0.6009 0.8706; 0.8211 0.8449 0.1709; 0.9299 0.8375 0.4293; 0.8150 0.8424 0.6745; 0.9271 0.8259 0.9194"}}, "notes_on_the_results": {"doubts": ["The cell that is listed as tetragonal is so only on average. It has distorted with the cell's own period, and only 64% of the Hf and Zr that could have eight bonds keep them. An undistorted tetragonal phase would lie higher.", "In LDA, the Pbcn phase relaxed to a structure nearer to the polar phase. It ended 0.11 Å rms from the pure polar phase, with 0 atoms over 0.7 Å from its sites, and 5% of the way to the tetragonal phase."]}, "run_times": ["one phase's search with PET-MAD, and its r²SCAN+rVV10 relaxations in our DFT code, 10 runs (96 atoms): 210 to 1,393 s each on 8 vCPUs (AMD EPYC, Intel Xeon).", "tighter r²SCAN+rVV10 relaxations of the phases in our DFT code, 5 runs (96 atoms): 72 to 304 s each on 8 vCPUs (AMD EPYC, Intel Xeon).", "r²SCAN+rVV10 single points in our DFT code, with a search for lower electronic states and Bader charges (96 atoms): 3,365 s on 8 vCPUs (Intel Xeon).", "the phases, bands and saddle relaxed again in r²SCAN, in our DFT code, with steps from PET-MAD (96 atoms): 2,225 s on 8 vCPUs (AMD EPYC).", "tighter r²SCAN relaxations of the phases in our DFT code (96 atoms): 548 s on 8 vCPUs (AMD EPYC).", "r²SCAN single points in our DFT code, with a search for lower electronic states (96 atoms): 2,473 s on 8 vCPUs (Intel Xeon).", "the phases, bands and saddle relaxed again in PBEsol, in our DFT code, with steps from PET-MAD (96 atoms): 2,423 s on 8 vCPUs (Intel Xeon).", "tighter PBEsol relaxations of the phases in our DFT code (96 atoms): 263 s on 8 vCPUs (AMD EPYC).", "PBEsol single points in our DFT code, with a search for lower electronic states (96 atoms): 1,834 s on 8 vCPUs (Intel Xeon).", "the phases, bands and saddle relaxed again in LDA, in our DFT code, with steps from PET-MAD (96 atoms): 6,046 s on 8 vCPUs (Intel Xeon).", "tighter LDA relaxations of the phases in our DFT code (96 atoms): 223 s on 8 vCPUs (AMD EPYC).", "LDA single points in our DFT code, with a search for lower electronic states (96 atoms): 616 s on 8 vCPUs (Intel Xeon).", "HSE06 single points in our DFT code, with a search for lower electronic states (96 atoms): 3,813 s on 16 vCPUs (AMD EPYC).", "r²SCAN+rVV10 single points in our DFT code, with a search for lower electronic states (96 atoms): 222 s on 8 vCPUs (AMD EPYC).", "HSE06 single points in our DFT code, with a search for lower electronic states (96 atoms): 124 s on one H100."]}